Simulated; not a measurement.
{"formula": "WMoTeSeS2", "space_group": "P3m1", "property": "relaxed structure and formation energy", "method": {"name": "r²SCAN+rVV10", "program": "our DFT code", "known_error": "On layered crystals in our tests, it missed measured formation enthalpies by 0.08 eV per atom and volumes by 1.9% on average. Its competing phases and elements may have used any of our builds. Put on one zero, their energies agreed within 0.13 meV per atom in nine of ten, but about one magnetic run in fifty ended in another state."}, "notes": ["The values with spin–orbit coupling rest on a further run, with no atom moved. All the others leave it out. In our tests on six compounds, our DFT code and VASP differed by 0.01 eV per atom on average in the coupling's effect on the formation energy.", "The hull is built from a list of measured and predicted phases of these elements, in the same method. Most of those were relaxed by a learned potential and then loosely by DFT, which in a few left the potential's cell as it was.", "In our tests the cohesive energies of 22 transition metals missed by 0.4 eV per atom on average, and a compound carries its elements' errors in proportion.", "A label such as W1 counts that element's sites, in the structure's order."], "caution": "Some of these results are doubtful; see the notes after them.", "structure": {"cell": {"a": 3.288, "c": 26.181}, "sites": [["W", "1a", 0, 0, 0], ["W", "1b", "1/3", "2/3", 0.2577], ["Mo", "1a", 0, 0, 0.5234], ["Mo", "1b", "1/3", "2/3", 0.7655], ["Te", "1a", 0, 0, 0.1849], ["Te", "1a", 0, 0, 0.3305], ["Se", "1b", "1/3", "2/3", 0.4598], ["Se", "1b", "1/3", "2/3", 0.5869], ["S", "1a", 0, 0, 0.7074], ["S", "1a", 0, 0, 0.8235], ["S", "1b", "1/3", "2/3", 0.0583], ["S", "1b", "1/3", "2/3", 0.9418]], "relaxed_in": "r²SCAN+rVV10", "before_relaxation": {"source": "a calculated one from the Alexandria database", "space_group": "P3m1", "cell": {"a": 3.308, "c": 29.734}, "sites": [["W", "1a", 0, 0, 0], ["W", "1b", "1/3", "2/3", 0.2536], ["Mo", "1a", 0, 0, 0.5204], ["Mo", "1b", "1/3", "2/3", 0.7682], ["Te", "1a", 0, 0, 0.1889], ["Te", "1a", 0, 0, 0.3184], ["Se", "1b", "1/3", "2/3", 0.464], ["Se", "1b", "1/3", "2/3", 0.5769], ["S", "1a", 0, 0, 0.7168], ["S", "1a", 0, 0, 0.8195], ["S", "1b", "1/3", "2/3", 0.0516], ["S", "1b", "1/3", "2/3", 0.9484]]}}, "values": {"formation_energy_eV_per_atom": -0.628, "energy_above_hull_meV_per_atom": 95, "cohesive_energy_eV_per_atom": 4.92, "band_gap_eV": 0.0, "states_at_fermi_level_per_eV_per_atom": 0.05, "unenhanced_sommerfeld_coefficient_mJ_per_K2_per_mol_of_atoms": 0.12, "density_g_per_cm3": 7.46, "volume_Å3_per_atom": 20.42, "magnetic_order": "none", "formation_energy_with_spin_orbit_eV_per_atom": -0.614, "band_gap_with_spin_orbit_eV": 0.0, "states_at_fermi_level_with_spin_orbit_per_eV_per_atom": 0.07, "dimensions_of_bonding": 2, "is_polar": true, "nearest_neighbours_Å": {"Mo–S": 2.43, "W–S": 2.43, "Mo–Se": 2.52, "W–Te": 2.69}, "neighbours": {"W1": "6 S (3 at 2.43 and 3 at 2.44 Å) and 6 W at 3.29 Å [WS₆ trigonal prism]", "W2": "6 Te at 2.69 Å and 6 W at 3.29 Å [WTe₆ trigonal prism]", "Mo1": "6 Se at 2.52 Å and 6 Mo at 3.29 Å [MoSe₆ trigonal prism]", "Mo2": "6 S at 2.43 Å and 6 Mo at 3.29 Å [MoS₆ trigonal prism]", "Te1 and Te2": "3 W at 2.69 Å", "Se1 and Se2": "3 Mo at 2.52 Å", "S1 and S2": "3 Mo at 2.43 Å", "S3 and S4": "3 W at 2.43 to 2.44 Å"}, "lowest_mixture_of_other_formulas": [{"formula": "WS2", "space_group": "P6_3/mmc", "share_of_atoms": 0.5, "formation_energy_eV_per_atom": -0.916, "structure_is_from": "the Materials Project"}, {"formula": "MoTe2", "space_group": "P6_3/mmc", "share_of_atoms": 0.25, "formation_energy_eV_per_atom": -0.306, "structure_is_from": "the Materials Project"}, {"formula": "MoSe2", "space_group": "R3m", "share_of_atoms": 0.25, "formation_energy_eV_per_atom": -0.754, "structure_is_from": "the Materials Project"}], "energy_above_that_mixture_meV_per_atom": 95}, "notes_on_the_results": {"notes": ["DFT reaches this structure both by itself and after a learned potential has taken the relaxation's first steps. No distortion of lower symmetry was looked for, except any that an order of spins or orbitals brings, so the crystal may be unstable against one.", "The states at the Fermi level are averaged over about 0.1 eV. Its bands overlap so little that this average may be what gives it most of them, so they and the Sommerfeld coefficient are only rough.", "Through its 6 S, W1 shares edges with 6 W. Through its 6 Te, W2 shares edges with 6 W. Through its 6 Se, Mo1 shares edges with 6 Mo. Through its 6 S, Mo2 shares edges with 6 Mo.", "The strongest bonds, judged by their lengths, form layers, and the shortest contact between those is S–S at 3.63 Å.", "The formation energy is relative to bcc W, bcc Mo, trigonal Te, trigonal Se and orthorhombic S₈.", "Another structure of this formula, one from the Materials Project in space group P3m1 too but with its atoms arranged differently, lies 36 meV per atom below the crystal. That structure has a formation energy of −0.664 eV per atom and 20.4 Å³ per atom, and is listed with 12 atoms in its primitive cell. On its own mesh of k-points, that structure's gap is 0.1 eV in r²SCAN+rVV10 (a full calculation, which looks between those k-points, may find it up to 1 eV narrower, or closed).", "No lower state came from starting with parallel spins.", "Any gap is under 0.05 eV, as the valence and conduction bands touch or nearly do.", "With spin–orbit coupling any gap is at most 0.02 eV.", "Its bands, in r²SCAN+rVV10, touch or overlap only slightly, and that functional can close a real gap."]}, "run_times": {"relaxation_and_ground_state": ["The learned potential PET-MAD, first guess at the structure, which DFT may not use (12 atoms): 12 s on 4 vCPUs (AMD EPYC).", "Our DFT code, r²SCAN+rVV10 single point, 4 runs (12 atoms): from 27 s (144 k-points, light settings) to 38 s (288 k-points) on 4 vCPUs (Intel Xeon), summing to 2.2 min.", "Our DFT code, r²SCAN+rVV10 single point, 2 runs (12 atoms, 144 k-points, spin-polarised, light settings): 6 to 15 s each on 16 vCPUs.", "Our DFT code, r²SCAN+rVV10 relaxation, 3 runs (12 atoms): from 8 s (225 k-points, 4 steps) to 13 s (450 k-points, 2 steps) on 16 vCPUs (AMD EPYC), summing to 33 s.", "Our DFT code, r²SCAN+rVV10 relaxation, 2 runs (12 atoms, 49 k-points): 15 s (2 steps) and 32 s (7 steps) on 4 vCPUs (Intel Xeon).", "Our DFT code, r²SCAN+rVV10 single point with band energies, 3 runs (12 atoms, 225 k-points): from 10 s (bands at 60 k-points) to 44 s (bands at 388 k-points) on 16 vCPUs, summing to 80 s.", "Our DFT code, r²SCAN+rVV10 single point with band energies (12 atoms, 225 k-points, bands at 11 k-points): 48 s on 4 vCPUs (Intel Xeon).", "Our DFT code, r²SCAN+rVV10 single point with density of states (12 atoms, 144 k-points, 1,152-point k-mesh for the density of states): 21 s on 16 vCPUs (AMD EPYC).", "Our DFT code, r²SCAN+rVV10+SOC single point with density of states (12 atoms, 144 k-points, 1,152-point k-mesh for the density of states): 1.8 min on 16 vCPUs (AMD EPYC).", "Our DFT code, r²SCAN+rVV10+SOC single point with band energies (12 atoms, 144 k-points, bands at 11 k-points): 16 s on 16 vCPUs (AMD EPYC).", "Together these used 90 vCPU-minutes."]}}